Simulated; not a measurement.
{"formula": "CdS", "space_group": "F-43m", "property": "a dopant's or impurity's charge states, levels and formation energy", "of": {"defect": "Au on Cd's site"}, "series": ["Guests on Cd's site in CdS (F-43m)", "Au on Cd's site in different crystals"], "results": {"r²SCAN": {"method": {"name": "r²SCAN supercell at one k-point, searched from several starting structures in PBEsol, corrected for its size, and set against HSE06's band edges, with the energies of the states that are stable or nearly so from a larger supercell of 128 atoms", "program": "VASP 6.6.1 for the supercells and the alignment of the band edges, and our DFT code for the host's permittivities, gap in HSE06 and competing phases, with our own scripts for the search, the relaxations and the size correction", "known_error": "As it's run here, against 33 measured levels of 4d and 5d metals on a site (21 in Si or Ge), this method was 0.18 eV off on average, or 14% of the gap (35% at worst), and mostly too high, where guessing mid-gap is 26% off. Any that it didn't find in the gap (5) count as at its edge. That passed our mark. As it's run here, 23 levels of single acceptors were 0.20 eV from measured ones on average, or 48% of their mean depth, and mostly too deep. It gave no value for 1 more, which may be the harder ones. The tests of the method as it's run here weren't blind: the calculation, and our rules for which values count, were refined after results on those cases had been seen, though nothing was fitted to them. With earlier builds and no larger supercell, a blind test missed our pass mark on 15 acceptors, whose depths were 0.20 eV from measured ones on average (75% of the mean depth), and mostly too large. Formation energies were checked only for 8 interstitial 3d metals in Si, and were 0.43 eV (16%) from measured ones on average, and mostly too low.", "formation_energies": "They are VASP's, all raised by 0.07 eV, which is our DFT code's difference from it on single points at a charge of −1, each with its own elements. That is because VASP's PAW files here are lighter."}, "values": {"host_band_gap_in_HSE06_eV": 2.11, "stable_charges": null, "transition_levels": [{"charges": "+2/+1", "above_valence_band_eV": null, "below_conduction_band_eV": null}], "formation_energy_with_fermi_level_at_valence_band_top_eV": {"+3": 1.2, "+2": 1.12, "+1": null}, "formation_energy_with_fermi_level_in_mid_gap_eV": null, "growth_for_these_energies": {"favours_the_defect": "most", "chemical_potentials_from_elements_at_0_K_eV": {"Au": -0.08, "Cd": -1.44}, "in_equilibrium_with": ["solid AuS from our own calculations"]}, "unpaired_electrons": {"+2": 1}}, "bader_charges": {"method": "Bader's partition of r²SCAN's density in our DFT code, on VASP's structures and spins, in units of e. They are usually much smaller than formal charges.", "by_the_cell's_charge": {"+2": {"guest": 0.25, "atom_that_it_replaces": 0.94, "nearest_neighbours": [{"element": "S", "count": 3, "mean_charge": -0.57, "in_the_perfect_crystal": -0.94}]}, "−1": {"guest": 0.12, "atom_that_it_replaces": 0.94, "nearest_neighbours": [{"element": "S", "count": 2, "mean_charge": -0.8, "in_the_perfect_crystal": -0.94}]}}}, "second_code": {"method": "Our DFT code repeated the stable states in r²SCAN as single points on VASP's structures and spins, with its own PAW files and its own energies of the elements. It then searched each for a lower electronic state, with the spin free and the atoms held. The structures, the band edges, any change in a larger supercell and any hydrogen-like estimate are taken from the first calculation, so those aren't checked. For a localised carrier only the closed shell at its structure was repeated, since its energy is taken from that.", "search_by_charge": {"+2": "It found no state more than 0.05 eV lower.", "−1": "It found no state more than 0.05 eV lower."}}}, "HSE06": {"method": {"name": "HSE06 supercell at one k-point, with the atoms relaxed from where r²SCAN left them after a search in PBEsol, and corrected for its size, with r²SCAN's changes of energy in a larger supercell of 128 atoms", "program": "Our DFT code, after the semilocal runs in VASP 6.6.1, with our own scripts for the search, the relaxations and the size correction", "known_error": "As it's run here, against 33 measured levels of 4d and 5d metals on a site (21 in Si or Ge), this method was 0.12 eV off on average, or 10% of the gap (32% at worst), and mostly too high, where guessing mid-gap is 26% off. Any that it didn't find in the gap (6) count as at its edge. That passed our mark. As it's run here, 22 levels of single acceptors were 0.12 eV from measured ones on average, or 29% of their mean depth. It gave no value for 2 more, which may be the harder ones. The tests of the method as it's run here weren't blind: the calculation, and our rules for which values count, were refined after results on those cases had been seen, though nothing was fitted to them."}, "values": {"host_band_gap_eV": 2.11, "stable_charges": [2, 0, -1], "further_charges_may_be_stable": true, "transition_levels": [{"charges": "+2/0", "above_valence_band_eV": 0.33, "below_conduction_band_eV": 1.78}, {"charges": "0/-1", "above_valence_band_eV": 0.91, "below_conduction_band_eV": 1.19}], "capture_of_a_carrier": {"charge_before": 0, "captures": "electron", "zero_phonon_line_eV": 1.19, "relaxation_energy_eV": 0.43, "mean_phonon_energy_meV": 25, "huang_rhys_factor": null, "classical_barrier_to_nonradiative_capture_eV": 0.35, "emission_peak_if_radiative_eV": 0.77, "emission_width_at_300_K_eV": 0.36}}}, "DD-RSH-CAM": {"method": {"name": "DD-RSH-CAM supercell at one k-point, with the atoms relaxed from where r²SCAN left them after a search in PBEsol, and corrected for its size, with r²SCAN's changes of energy in a larger supercell of 128 atoms", "program": "Our DFT code, after the semilocal runs in VASP 6.6.1, with our own scripts for the search, the relaxations and the size correction", "known_error": "As it's run here, against 31 measured levels of 4d and 5d metals on a site (21 in Si or Ge), this method was 0.17 eV off on average, or 13% of the gap (32% at worst), and mostly too high, where guessing mid-gap is 25% off. Any that it didn't find in the gap (6) count as at its edge. That passed our mark. It gave no value for 2 more. As it's run here, 20 levels of single acceptors were 0.53 eV from measured ones on average, or 122% of their mean depth, and mostly too deep. We count that as a miss. It gave no value for 4 more, which may be the harder ones. The tests of the method as it's run here weren't blind: the calculation, and our rules for which values count, were refined after results on those cases had been seen, though nothing was fitted to them."}, "values": {"host_band_gap_eV": 2.68, "stable_charges": [2, 0, -1], "further_charges_may_be_stable": true, "transition_levels": [{"charges": "+2/0", "above_valence_band_eV": 0.66, "below_conduction_band_eV": 2.02}, {"charges": "0/-1", "above_valence_band_eV": 1.22, "below_conduction_band_eV": 1.46}], "capture_of_a_carrier": {"charge_before": 0, "captures": "electron", "zero_phonon_line_eV": 1.46, "relaxation_energy_eV": 0.43, "mean_phonon_energy_meV": 27, "huang_rhys_factor": null, "classical_barrier_to_nonradiative_capture_eV": 0.62, "emission_peak_if_radiative_eV": 1.03, "emission_width_at_300_K_eV": 0.37}}}}, "agreement": "The functionals HSE06 and DD-RSH-CAM agree that this defect can turn positive (a donor level) or negative (an acceptor level), and that it is stable at a charge of +2, 0 and −1. A level counts here however deep it is, and needn't dope the crystal. Further charges may be stable in each. The defect has no settled list of charges in r²SCAN. Of the levels that can be compared, (+2/0) differs most: HSE06 and DD-RSH-CAM put it 16% and 25% of the way up their gaps, and differ by 9% of the gap. Levels that aren't settled in r²SCAN are left out of this comparison, and may differ more. These results aren't independent: the hybrids start from r²SCAN's structures and spins, or from each other's, and try no other charge, and r²SCAN takes HSE06's band edges.", "formation_energy_from_the_elements_in_mid_gap": {"about": "The guest comes from its element at 0 K, and any atom that it replaces returns to its own, so no compound limits their chemical potentials. The Fermi level is in the middle of HSE06's gap, and each method has its own lowest charge there. The elements have r²SCAN's structures and magnetic orders in each method, but for weak moments and moves worth under 0.05 eV, and any change that r²SCAN found in a larger supercell is added in each. Unless it's noted otherwise, the r²SCAN and rev-vdW-DF2 values are VASP's, shifted by our DFT code's difference from it on single points in r²SCAN. The HSE06 value comes from the same code and supercells as its levels, with no dispersion forces. The rev-vdW-DF2 value comes from single points in VASP on r²SCAN's structures and spins, at each charge within 0.5 eV of the lowest in r²SCAN. HSE06's and rev-vdW-DF2's formation energies haven't been checked against measurements.", "r²SCAN": {"no_value": "It isn't settled in this method."}, "HSE06": {"program": "our DFT code", "charge": -1, "energy_eV": 2.71, "by_charge_with_fermi_level_at_valence_band_top_eV": {"+2": 2.19, "0": 2.85, "−1": 3.77}}, "rev-vdW-DF2": {"no_value": "It isn't settled in this method."}}, "explaining_quantities": {"about": "These are for the first supercell, and the charges that came out stable, except those whose energy is only an estimate. Each functional relaxes from the last one's structure, and stops once it's predicted to gain under 8 meV more (16 in r²SCAN, after its first step), so distances may be a few hundredths of an Å off its own minimum, or still the last one's. One k-point can split bonds that should be equal, by as much as 6% for a soft centre in a narrow gap, and so a splitting of that size doesn't show a real distortion. A guest's move off its site may be false too. Orbitals are Kohn–Sham ones at the supercell's one k-point, which misses the band edges, and count from that functional's own valence-band top with no correction for the cell's charge, so they aren't transition levels. The nearest atoms needn't all be bonded.", "host_band_edges_on_r²SCAN's_structure_with_the_mean_potentials_aligned": {"r²SCAN": {"valence_band_top_eV": 0.0, "conduction_band_bottom_eV": 1.53}, "HSE06": {"valence_band_top_eV": -0.39, "conduction_band_bottom_eV": 1.72}}, "host_static_permittivity_in_r²SCAN_principal_values": [9.1, 9.1, 9.1], "r²SCAN": {"moments_and_shares": "within VASP's atomic spheres", "nearest_atoms_of_the_replaced_atom_Å": {"S": [2.54, 2.54, 2.55, 2.55]}, "by_charge": {"+2": {"is_settled": false, "nearest_atoms_Å": {"S": [2.31, 2.33, 2.44], "Cd": [3.39]}, "guest_off_its_site_Å": 1.12, "largest_move_of_a_host_atom_Å": 2.34, "the_cell's_moment_μB": 1, "moment_on_the_guest_μB": 0.24, "highest_filled_orbital": {"eV": 0.38, "percent_on_the_guest": 34}, "lowest_empty_orbital": {"eV": 1.13, "percent_on_the_guest": 38}}, "0": {"is_settled": false, "nearest_atoms_Å": {"S": [2.36, 2.36, 2.52, 3.0]}, "guest_off_its_site_Å": 0.65, "largest_move_of_a_host_atom_Å": 0.23, "percent_of_the_trapped_carrier_on_the_guest": 49}, "-1": {"is_settled": false, "nearest_atoms_Å": {"S": [2.32, 2.32, 3.03, 3.12]}, "guest_off_its_site_Å": 1.02, "largest_move_of_a_host_atom_Å": 0.2, "the_cell's_moment_μB": 0, "highest_filled_orbital": {"eV": 0.37, "percent_on_the_guest": 39}, "lowest_empty_orbital": {"eV": 2.52, "percent_on_the_guest": 2}}}}, "HSE06": {"moments_and_shares": "Hirshfeld's and Voronoi's, in our DFT code", "nearest_atoms_of_the_replaced_atom_Å": {"S": [2.54, 2.54, 2.55, 2.55]}, "by_charge": {"+2": {"nearest_atoms_Å": {"S": [2.32, 2.32, 2.45, 3.45]}, "guest_off_its_site_Å": 1.16, "largest_move_of_a_host_atom_Å": 2.0, "the_cell's_moment_μB": 1, "moment_on_the_guest_μB": 0.31, "highest_filled_orbital": {"eV": 0.23, "percent_on_the_guest": 25}, "lowest_empty_orbital": {"eV": 1.64, "percent_on_the_guest": 30}}, "0": {"nearest_atoms_Å": {"S": [2.36, 2.36, 2.52, 2.99]}, "guest_off_its_site_Å": 0.62, "largest_move_of_a_host_atom_Å": 0.23, "the_cell's_moment_μB": 1, "moment_on_the_guest_μB": 0.34, "highest_filled_orbital": {"eV": 0.1, "percent_on_the_guest": 10}, "lowest_empty_orbital": {"eV": 1.08, "percent_on_the_guest": 34}}, "-1": {"nearest_atoms_Å": {"S": [2.32, 2.32, 3.08, 3.14]}, "guest_off_its_site_Å": 1.0, "largest_move_of_a_host_atom_Å": 0.2, "the_cell's_moment_μB": 0, "highest_filled_orbital": {"eV": 0.36, "percent_on_the_guest": 28}, "lowest_empty_orbital": {"eV": 3.13, "percent_on_the_guest": 1}}}}, "DD-RSH-CAM": {"moments_and_shares": "Hirshfeld's and Voronoi's, in our DFT code", "nearest_atoms_of_the_replaced_atom_Å": {"S": [2.54, 2.54, 2.55, 2.55]}, "by_charge": {"+2": {"nearest_atoms_Å": {"S": [2.32, 2.32, 2.47, 3.43]}, "guest_off_its_site_Å": 1.17, "largest_move_of_a_host_atom_Å": 1.97, "the_cell's_moment_μB": 1, "moment_on_the_guest_μB": 0.3, "highest_filled_orbital": {"eV": 0.12, "percent_on_the_guest": 22}, "lowest_empty_orbital": {"eV": 2.19, "percent_on_the_guest": 29}}, "0": {"nearest_atoms_Å": {"S": [2.36, 2.36, 2.52, 2.97]}, "guest_off_its_site_Å": 0.61, "largest_move_of_a_host_atom_Å": 0.24, "the_cell's_moment_μB": 1, "moment_on_the_guest_μB": 0.35, "highest_filled_orbital": {"eV": 0.1, "percent_on_the_guest": 8}, "lowest_empty_orbital": {"eV": 1.7, "percent_on_the_guest": 34}}, "-1": {"nearest_atoms_Å": {"S": [2.33, 2.33, 3.07, 3.13]}, "guest_off_its_site_Å": 0.98, "largest_move_of_a_host_atom_Å": 0.21, "the_cell's_moment_μB": 0, "highest_filled_orbital": {"eV": 0.38, "percent_on_the_guest": 25}, "lowest_empty_orbital": {"eV": 3.74, "percent_on_the_guest": 1}}}}}, "structure": {"host": {"relaxed_in": "r²SCAN", "relaxed_by": "our DFT code", "cell": {"a": 5.878}, "sites": [["Cd", "4a", 0, 0, 0], ["S", "4c", 0.25, 0.25, 0.25]], "starting_structure": "a measured one from the Crystallography Open Database"}, "defect_in_r²SCAN": {"supercell_vectors_Å": [[-8.816, 0.0, 8.816], [0.0, 8.816, 8.816], [-8.816, 8.816, 0.0]], "the_16_nearest_atoms_from_the_guest_by_charge_Å": {"+2, not settled": [["S", -1.56, -0.42, 1.66], ["S", 1.55, -0.61, -1.63], ["S", 0.57, 2.34, -0.34], ["Cd", -2.87, -1.81, -0.02], ["S", 1.54, 2.85, 1.4], ["Cd", 2.96, -1.96, -0.02], ["Cd", 0.01, -1.91, 2.99], ["Cd", -0.05, -1.98, -3.04], ["S", -1.49, -3.33, -1.48], ["S", 1.47, -3.36, 1.49], ["Cd", 2.89, 1.04, 2.76], ["Cd", 2.89, 1.2, -2.78], ["Cd", -3.0, 1.16, 3.07], ["S", -4.35, -0.32, -1.44], ["S", 1.48, -0.34, 4.35], ["S", 4.4, -0.41, 1.37]], "0, not settled": [["S", 1.71, 0.82, 1.41], ["S", -1.4, 0.83, -1.72], ["S", -1.2, -1.87, 1.2], ["S", 1.6, -1.97, -1.6], ["Cd", -2.8, 2.36, -0.21], ["Cd", 0.21, 2.37, 2.8], ["Cd", 3.14, 2.31, -0.17], ["Cd", -2.75, -0.52, 2.74], ["Cd", 0.17, 2.32, -3.16], ["S", -1.27, 3.75, 1.27], ["Cd", -2.79, -0.69, -3.21], ["Cd", 3.21, -0.69, 2.79], ["Cd", 0.21, -3.44, 2.67], ["Cd", -2.68, -3.44, -0.22], ["S", 1.63, 3.74, -1.63], ["Cd", 3.1, -0.66, -3.11]], "-1, not settled": [["S", -1.57, 0.5, -1.63], ["S", 1.63, 0.49, 1.57], ["S", -1.33, -2.37, 1.33], ["S", 1.44, -2.37, -1.43], ["Cd", -2.93, 1.94, -0.03], ["Cd", 0.03, 1.93, 2.93], ["Cd", 2.99, 1.91, -0.04], ["Cd", 0.04, 1.92, -2.99], ["S", -1.43, 3.38, 1.44], ["S", 1.5, 3.37, -1.49], ["Cd", -2.84, -1.07, 2.84], ["Cd", 2.95, -1.08, -2.94], ["Cd", -2.92, -1.12, -2.99], ["Cd", 3.0, -1.13, 2.93], ["S", -4.37, 0.44, 1.45], ["S", -1.45, 0.44, 4.38]]}}}, "notes": {"on all the methods": ["Charges from +3 to −1 were calculated, in a supercell of 54 atoms whose images lie 12.5 Å apart. There, at one mean-value k-point, away from Γ, VASP relaxed 82 defect structures with PBEsol, and then, with r²SCAN, the best at each charge that the defect held. A relaxation stops, often at its first step in the second functional, once it is predicted to gain under 4 meV more in the first or 8 meV in the second (16 after its first step), and that gain is counted. One that runs out of steps may have up to 50 meV left. The size correction (after Kumagai and Oba) uses a static permittivity of 9.1. Of the structures in PBEsol, 52 began from random distortions, at charges of +3, +2, +1, 0 and −1. Where PBEsol left other forms near the best there, the lowest few were relaxed in r²SCAN too. Last, seven in PBEsol began from the best structure of a nearby charge. That stage found no clearly lower state that is counted.", "Only the nearest neighbours are listed, so longer bonds may be left out.", "Every value leaves out spin–orbit coupling, which in r²SCAN narrows the host's gap by 0.02 eV (1%). It is strong in the 5d shell of Au, so any level or spin that involves that shell is less sure.", "The host was relaxed with its symmetry kept. On a coarser k-mesh that both codes took, VASP's gap with the supercell's PAW files differs from our DFT code's in HSE06 by −0.006 eV (−0.3%), and in DD-RSH-CAM by +0.008 eV (+0.3%).", "DD-RSH-CAM's share of exact exchange comes from the electronic permittivity in r²SCAN, and wasn't made self-consistent. Fitted to the screening in the random-phase approximation on r²SCAN's bands, its inverse range is 1.23 Å⁻¹.", "The search can still miss a lower structure. In 91 settled defects of a random sample, twelve further random starting structures at each charge that they held lowered the least energy at some Fermi level by over 0.1 eV in 11, in r²SCAN's first supercell. The median of those falls was 0.4 eV (17% of the gap), and the largest 1.9 eV. Counting unstable charges too, 27 of 424 states fell by over 0.1 eV. This record's values include no such further random structures.", "To scale any error here, 0.1 eV is 4.7% of this crystal's gap in HSE06. The tests and other runs of ours that the methods' notes cite mostly used earlier builds of the programs."], "on r²SCAN": ["Aligned by the mean electrostatic potential, HSE06's valence-band top lies 0.39 eV below r²SCAN's, and its conduction-band bottom 0.19 eV above r²SCAN's, whose gap is 1.53 eV with the supercell's settings. Unless it is said below, a deep level stays put while those edges move, so its depth changes by that edge's shift.", "With r²SCAN, VASP also relaxed the states that are stable or nearly so in a larger supercell, of 128 atoms whose images lie 16.6 Å apart, and corrected them likewise. That changed their energies by −0.07 eV at +3, −0.15 eV at +2, +0.06 eV at 0, +0.04 eV at 0 with the hole trapped and +0.06 eV at −1. The results include those changes, while the structures and the relaxation that follows a capture are the first cell's. Any other charge takes the change of the nearest one that was repeated without a trapped carrier. Counting from the valence-band top, the first cell alone gave (+2/0) unsettled at 0.00 eV; (0/−1) at 1.10 eV. Not all of that is settled.", "The level (+2/+1) isn't given: a further electron may well be held like the one before it, but this method can't show how deeply.", "At a charge of +2, with one unpaired electron and 71% of the atoms' spin on one S and one Au, it has 3 S at 2.31 to 2.44 Å, where Cd had 4 S at 2.55 Å (of which 1 S is now 3.53 Å away), and lies 1.1 Å off the site, and one S atom has moved 2.3 Å off its site, and two S have formed a bond of 2.06 Å. At a charge of −1, it has 2 S at 2.32 Å, where Cd had 4 S at 2.55 Å (of which 2 S are now 3.03 to 3.12 Å away), and lies 1.0 Å off the site. At a charge of 0 the defect has the localised hole. 49% of its orbital is on one Au, with 34% in all on three S nearby. The Au's 2 bonds to S, of 2.32 Å, lengthen by 0.04 Å. The angle between those two bonds closes from 155° to 138°.", "The following capture's numbers are only for information, and aren't settled, since the energy of one of its two charges isn't. At a charge of 0 the defect can capture an electron from the conduction-band bottom, which frees 0.98 eV. The atoms then move, by 7.4 amu^½ Å in mass-weighted distance, and give 0.43 eV to phonons, so the emission peaks at 0.56 eV. Of that relaxation, 0.12 eV is the correction for the cell's size, mostly for the ions' polarisation beyond it. The motion and its forces are only those within the cell. By the forces that set off that motion, the phonons' mean energy is 21 meV, and so the Huang–Rhys factor is 20. That makes the band 0.22 eV wide at half its height in the cold, and 0.36 eV at 300 K. The two states' parabolas cross 0.18 eV up, which is the classical barrier to capture without light. Any error in HSE06's gap passes into these energies.", "Where Au has a partly filled d or f shell, its levels are less sure, since r²SCAN misplaces such a shell.", "These further numbers aren't settled. A state at a charge of +1 isn't counted, since this method can't put a further, loosely held hole on the same footing as the trapped first one. If it is counted, then by r²SCAN's own states, at +3, +2, +1, 0 and −1, without the trapped one, (+2/+1) lies 0.19 eV inside the valence band, and (+1/0) lies 0.57 eV above the valence-band top.", "Whether a charge more negative than +1 is stable isn't known, since that turns on an energy that this method can't give.", "These numbers aren't settled, and are only for information. The charges that came out stable are +2, 0 and −1. With the Fermi level at the valence-band top, the formation energy came out at 3.11 eV or less at a charge of +1, 1.30 eV at 0 and 2.43 eV at −1. A bound isn't a run's energy, but that of the next charge with a weakly bound carrier added. A localised carrier's energy is from an orbital of the distorted cell without it, and moves with its band edge from r²SCAN to HSE06. Counted from the valence-band top, the runs put the level (+2/0) at 0.09 eV and the level (0/−1) at 1.12 eV. In mid-gap the formation energy came out at 1.30 eV.", "The size correction reaches 1.7 eV in the first supercell, so the energy at a charge of +3 is less sure.", "The chemical potentials rest on energies at 0 K in r²SCAN, by our DFT code, of the elements, the host and any competing phases, each relaxed within its symmetry and searched for lower magnetic states in small cells. Those phases were picked from lists of known and predicted crystals by earlier calculations and learned potentials' estimates, so one may have been missed. Unmeasured cells that seem to be only the host with a little of the guest weren't counted.", "The formation energy depends only on the difference between the two chemical potentials, and other pairs may give the same.", "The potentials depend on a compound of which our lists have no measured structure. If it isn't really so stable, the defect would usually cost less."], "on HSE06": ["Our DFT code then relaxed the perfect cell and six of the defect's structures in HSE06, on the same lattice. The perfect cell's atoms hardly moved. The valence-band top is the perfect cell's highest level, moved by HSE06's step from its k-point to the true top, and the gap of 2.1 eV is HSE06's by our DFT code.", "At each structure's end our DFT code searched for a lower electronic state, with the net spin free. The atoms were held in that search, so it can miss a state that is lower only once they have moved. For the states that count it found none more than 0.03 eV lower.", "With r²SCAN, VASP also relaxed the states that are stable or nearly so in a larger supercell, of 128 atoms whose images lie 16.6 Å apart, and corrected them likewise. That changed their energies by −0.07 eV at +3, −0.15 eV at +2, +0.04 eV at 0 and +0.06 eV at −1. HSE06 wasn't run in that cell, and its energies at those charges are given the same changes. Any other charge takes the change of the nearest one that was repeated without a trapped carrier. Where its own hole is spread and not trapped, that state takes the change of the one without it.", "As the Fermi level rises through the gap, the defect's charge goes from +2 to 0, then −1. (+2/0) lies 0.33 eV above the valence-band top and 1.78 eV below the conduction-band bottom. It takes more than one electron at once, but there the charge +1 lies 0.01 eV higher, so near that a negative U isn't shown. (0/−1) lies 0.91 eV above the valence-band top and 1.19 eV below the conduction-band bottom.", "Counting from the valence-band top, the study from r²SCAN's energies, in the same gap, has (+2/0) unsettled at 0.09 eV; (0/−1) at 1.12 eV. That study's energy at a charge of 0 isn't plain r²SCAN's, whose self-interaction tends to spread a carrier. The trapped hole's energy is taken from its orbital, as calculated in the same structure without that carrier. Not all of that study's levels are settled.", "At a charge of +2, with one unpaired electron and 66% of the atoms' spin on one S and one Au, it has 3 S at 2.32 to 2.45 Å, where Cd had 4 S at 2.55 Å (of which 1 S is now 3.45 Å away), and lies 1.2 Å off the site, and one S atom has moved 2.0 Å towards the defect's site, and two S have formed a bond of 2.06 Å. At a charge of 0, with one unpaired electron and 61% of the atoms' spin on one Au and one S, it has 3 S at 2.36 to 2.52 Å, where Cd had 4 S at 2.55 Å (of which 1 S is now 2.99 Å away), and lies 0.6 Å off the site. At a charge of −1, it has 2 S at 2.32 Å, where Cd had 4 S at 2.55 Å (of which 2 S are now 3.08 to 3.14 Å away), and lies 1.0 Å off the site.", "At a charge of +3 it can rearrange, but the best such structure that was found misses being stable by 0.24 eV where it comes nearest: it has 3 S at 2.29 Å, where Cd had 4 S at 2.55 Å (of which 1 S is now 3.39 Å away), and lies 1.0 Å off the site, and one S atom has moved 2.6 Å off its site, and two S have formed a bond of 2.03 Å.", "The defect's own relaxation in HSE06 gained 0.01 eV at +3, 0.09 eV at +2, 0.02 eV at +1, 0.01 eV at 0 and 0.01 eV at −1. With self-interaction taken out, the study in r²SCAN traps a hole 1.12 eV from the valence-band top, at a charge of 0. Methods can differ by half an eV or more on such a carrier, even on one structure.", "At a charge of 0 the defect can capture an electron from the conduction-band bottom, which frees 1.19 eV. The atoms then move, by 7.3 amu^½ Å in mass-weighted distance, and give 0.43 eV to phonons, so the emission peaks at 0.77 eV. Of that relaxation, 0.12 eV is the correction for the cell's size, mostly for the ions' polarisation beyond it. The motion and its forces are only those within the cell. By the forces that set off that motion, the phonons' mean energy is 25 meV. That makes the band 0.24 eV wide at half its height in the cold, and 0.36 eV at 300 K. The two states' parabolas cross 0.35 eV up, which is the classical barrier to capture without light. Any error in HSE06's gap passes into these energies. Stiff modes rule the phonons' mean energy, and far softer ones the atoms' motion, so that Huang–Rhys factor can't be trusted. This isn't the light of a transition within Au's own d or f shells, which wasn't calculated. This hybrid's light, as it's calculated here, wasn't checked against measurement.", "Where Au has a partly filled d or f shell, its levels are less sure, since its starting structures and spins come from semilocal functionals, and a hybrid too can misplace such a shell.", "The search can miss holes that are trapped on separate anions, and the hybrid was given a further start for them only where its notes say so, on one choice of atoms. So a state with several holes may lie lower than any here, by some tenths of an eV or more, which would move or add levels on the valence band's side."], "on DD-RSH-CAM": ["Our DFT code then relaxed the perfect cell and six of the defect's structures in DD-RSH-CAM, on the same lattice. The perfect cell's atoms hardly moved. The valence-band top is the perfect cell's highest level, moved by DD-RSH-CAM's step from its k-point to the true top, and the gap of 2.7 eV is DD-RSH-CAM's by our DFT code. DD-RSH-CAM's share of exact exchange falls from 100% at short range to 18% at long range, which is the inverse of the crystal's electronic permittivity, and is half way between at 0.4 Å.", "At each structure's end our DFT code searched for a lower electronic state, with the net spin free. The atoms were held in that search, so it can miss a state that is lower only once they have moved. For the states that count it found none more than 0.03 eV lower.", "With r²SCAN, VASP also relaxed the states that are stable or nearly so in a larger supercell, of 128 atoms whose images lie 16.6 Å apart, and corrected them likewise. That changed their energies by −0.07 eV at +3, −0.15 eV at +2, +0.04 eV at 0 and +0.06 eV at −1. DD-RSH-CAM wasn't run in that cell, and its energies at those charges are given the same changes. Any other charge takes the change of the nearest one that was repeated without a trapped carrier. Where its own hole is spread and not trapped, that state takes the change of the one without it.", "As the Fermi level rises through the gap, the defect's charge goes from +2 to 0, then −1. (+2/0) lies 0.66 eV above the valence-band top and 2.02 eV below the conduction-band bottom. It takes more than one electron at once, but there the charge +1 lies 0.07 eV higher, so near that a negative U isn't shown. (0/−1) lies 1.22 eV above the valence-band top and 1.46 eV below the conduction-band bottom.", "Counting from the valence-band top, the study from r²SCAN's energies, in HSE06's gap of 2.1 eV, has (+2/0) unsettled at 0.09 eV; (0/−1) at 1.12 eV. That puts (0/−1) 0.98 eV below HSE06's conduction-band bottom. That study's energy at a charge of 0 isn't plain r²SCAN's, whose self-interaction tends to spread a carrier. The trapped hole's energy is taken from its orbital, as calculated in the same structure without that carrier. Not all of that study's levels are settled.", "At a charge of +2, with one unpaired electron and 67% of the atoms' spin on one S and one Au, it has 3 S at 2.32 to 2.47 Å, where Cd had 4 S at 2.55 Å (of which 1 S is now 3.43 Å away), and lies 1.2 Å off the site, and one S atom has moved 2.0 Å towards the defect's site, and two S have formed a bond of 2.05 Å. At a charge of 0, with one unpaired electron and 63% of the atoms' spin on one Au and one S, it has 3 S at 2.36 to 2.52 Å, where Cd had 4 S at 2.55 Å (of which 1 S is now 2.97 Å away), and lies 0.6 Å off the site. At a charge of −1, it has 2 S at 2.33 Å, where Cd had 4 S at 2.55 Å (of which 2 S are now 3.07 to 3.13 Å away), and lies 1.0 Å off the site.", "At a charge of +3 it can rearrange, but the best such structure that was found misses being stable by 0.03 eV where it comes nearest: it has 3 S at 2.29 Å, where Cd had 4 S at 2.55 Å (of which 1 S is now 3.38 Å away), and lies 1.0 Å off the site, and one S atom has moved 2.6 Å off its site, and two S have formed a bond of 2.01 Å.", "The defect's own relaxation in DD-RSH-CAM gained 0.03 eV at +3, 0.10 eV at +2, 0.03 eV at +1, 0.01 eV at 0 and 0.01 eV at −1. With self-interaction taken out, the study in r²SCAN traps a hole 1.12 eV from the valence-band top, at a charge of 0. Methods can differ by half an eV or more on such a carrier, even on one structure.", "At a charge of 0 the defect can capture an electron from the conduction-band bottom, which frees 1.46 eV. The atoms then move, by 7.1 amu^½ Å in mass-weighted distance, and give 0.43 eV to phonons, so the emission peaks at 1.03 eV. Of that relaxation, 0.12 eV is the correction for the cell's size, mostly for the ions' polarisation beyond it. The motion and its forces are only those within the cell. By the forces that set off that motion, the phonons' mean energy is 27 meV. That makes the band 0.26 eV wide at half its height in the cold, and 0.37 eV at 300 K. The two states' parabolas cross 0.62 eV up, which is the classical barrier to capture without light. Any error in DD-RSH-CAM's gap passes into these energies. Stiff modes rule the phonons' mean energy, and far softer ones the atoms' motion, so that Huang–Rhys factor can't be trusted. This isn't the light of a transition within Au's own d or f shells, which wasn't calculated. This hybrid's light, as it's calculated here, wasn't checked against measurement.", "Where Au has a partly filled d or f shell, its levels are less sure, since its starting structures and spins come from semilocal functionals, and a hybrid too can misplace such a shell.", "The search can miss holes that are trapped on separate anions, and the hybrid was given a further start for them only where its notes say so, on one choice of atoms. So a state with several holes may lie lower than any here, by some tenths of an eV or more, which would move or add levels on the valence band's side."]}, "run_times": ["HSE06 single point, with a search for lower states, in our DFT code, 2 runs (54 atoms): 135 to 259 s each on 8 vCPUs (AMD EPYC).", "HSE06 relaxation, with a search for lower states, in our DFT code, 8 runs (54 atoms): 117 to 1,298 s each on 8 vCPUs (AMD EPYC, Intel Xeon).", "HSE06 band edges of the host in our DFT code (2 atoms): 27 s on 16 vCPUs (Intel Xeon).", "DD-RSH-CAM single point, with a search for lower states, in our DFT code, 2 runs (54 atoms): 150 to 482 s each on 8 vCPUs (AMD EPYC, Intel Xeon).", "DD-RSH-CAM relaxation, with a search for lower states, in our DFT code, 8 runs (54 atoms): 222 to 2,331 s each on 8 vCPUs (AMD EPYC, Intel Xeon).", "DD-RSH-CAM band edges of the host in our DFT code (2 atoms): 34 s on 16 vCPUs (Intel Xeon).", "HSE06 single point of a reference in our DFT code, 2 runs (1 to 2 atoms): 9 to 24 s each on 8 vCPUs (AMD EPYC).", "r²SCAN single point, with a search for lower states, in our DFT code, 4 runs (54 atoms): 51 to 133 s each on 8 vCPUs (AMD EPYC, Intel Xeon).", "r²SCAN single point of a reference in our DFT code, 2 runs (1 to 2 atoms): 3 to 12 s each on 8 vCPUs (AMD EPYC, Intel Xeon)."]}